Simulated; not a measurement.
{"formula": "Lu2(CN2)3", "space_group": "R-3c", "property": "lattice thermal conductivity", "of": {"temperature_K": 300}, "method": {"name": "the phonons' Boltzmann equation with three-phonon, four-phonon and isotope scattering, and wave-like tunnelling between branches, on forces from r²SCAN", "program": "The DFT code, and phono3py 4.13, with our own scripts for the force constants, the four-phonon rates and the isotopes' scattering", "known_error": "In our test of r²SCAN near 300 K on 44 crystals that are bonded in three dimensions, it lay typically 13% above single crystals' measured values and 50% above polycrystals', and one in ten was off by a factor of 2. Our first tests had four-phonon rates from the quartic constants alone. With this record's method, on r²SCAN's or r²SCAN+rVV10's forces from the DFT code, 68 crystals' conductivities near 300 K lay a median of 12% above their measured values, and missed them by a factor of 1.3 on average. Most of those have no molecular ion."}, "notes": ["The conductivity is a mean over directions, for the perfect lattice as it is at 0 K, whether or not that survives to this temperature.", "The force constants were fitted to the forces in 64 randomly displaced supercells, with Born charges found by perturbation theory with r²SCAN.", "The strongest bonds set the cubic forces' share, which says little of a loosely held atom.", "The carriers' medians are weighted by the heat that each mode carries, and that of the free path needn't be the product of the other two. These medians follow whichever modes still carry the heat, so more scattering can raise them.", "Branches are counted from the lowest at each wavevector.", "The phonons' mesh has 441 wavevectors, and a listed mode's share of the heat is that of all its equivalent wavevectors together. The modes nearest Γ also stand for the longer waves that the mesh misses, so their shares, and those of the lowest frequencies, depend on the mesh.", "Tunnelling between branches is in the conductivity, and is left out of the shares of the heat and of the medians.", "Wavevectors q are in the reciprocal axes of the conventional cell.", "The remaining notes are on the crystal's structure and ground state.", "The gap in r²SCAN is typically 20 to 30% too narrow, by our tests."], "caution": "Some of these results are doubtful; see the notes after them.", "values": {"conductivity_W_per_m_K": 5.9, "conductivity_by_axis_W_per_m_K": {"a": null, "b": null, "c": 7.4}, "isotopically_pure_conductivity_W_per_m_K": 5.9, "conductivity_in_100_nm_grains_W_per_m_K": 3.7, "conductivity_by_axis_within_one_100_nm_grain_W_per_m_K": {"a": null, "b": null, "c": 4.9}, "frequency_below_which_heat_is_carried_in_100_nm_grains_cm-1": {"50%": 64, "90%": 175}, "percent_of_heat_by_the_lowest_three_branches_in_100_nm_grains": 51, "lattice_thermal_diffusivity_mm2_per_s": 3.3, "isochoric_heat_capacity_MJ_per_m3_K": 1.79, "heat_carriers": {"median_free_path_nm": 46, "median_speed_km_per_s": 2.2, "median_lifetime_ps": 19, "percent_of_heat_capacity_that_carries_half_the_heat": 1.2}, "frequency_below_which_heat_is_carried_cm-1": {"50%": 45, "90%": 139}, "percent_of_heat_by_frequency_cm-1": {"0 to 25": 12, "25 to 50": 42, "50 to 75": 21, "75 to 100": 6, "100 to 125": 6, "125 to 150": 3, "150 to 175": 2, "175 to 200": 1, "200 to 225": 1, "over 225": 5}, "percent_of_heat_by_branch": {"1": 20, "2": 23, "3": 22, "4": 6, "5": 9, "6": 1, "7 to 66": 18}, "modes_that_carry_the_most_heat": [{"branch": 3, "at": "q = (1/7, 0, 0)", "equivalent_wavevectors": 6, "frequency_cm-1": 37, "speed_km_per_s": 4.1, "lifetime_ps": 37, "percent_of_heat": 4.1}, {"branch": 2, "at": "q = (1/7, 0, 1/3)", "equivalent_wavevectors": 6, "frequency_cm-1": 26, "speed_km_per_s": 2.9, "lifetime_ps": 87, "percent_of_heat": 4.0}, {"branch": 2, "at": "q = (0, 1/7, 1/3)", "equivalent_wavevectors": 6, "frequency_cm-1": 27, "speed_km_per_s": 2.8, "lifetime_ps": 75, "percent_of_heat": 3.3}, {"branch": 3, "at": "q = (0, 1/7, 1/3)", "equivalent_wavevectors": 6, "frequency_cm-1": 45, "speed_km_per_s": 5.2, "lifetime_ps": 20, "percent_of_heat": 3.0}, {"branch": 3, "at": "q = (1/7, 0, 1/3)", "equivalent_wavevectors": 6, "frequency_cm-1": 46, "speed_km_per_s": 5.0, "lifetime_ps": 18, "percent_of_heat": 2.5}, {"branch": 1, "at": "q = (1/7, 0, 0)", "equivalent_wavevectors": 6, "frequency_cm-1": 16, "speed_km_per_s": 1.7, "lifetime_ps": 130, "percent_of_heat": 2.4}, {"branch": 2, "at": "q = (1/7, 0, 0)", "equivalent_wavevectors": 6, "frequency_cm-1": 21, "speed_km_per_s": 2.4, "lifetime_ps": 60, "percent_of_heat": 2.2}, {"branch": 2, "at": "q = (0, 1/7, 2/3)", "equivalent_wavevectors": 6, "frequency_cm-1": 32, "speed_km_per_s": 2.8, "lifetime_ps": 64, "percent_of_heat": 2.1}], "heat_capacity_weighted_anharmonic_linewidth_percent_of_frequency": 1.7, "cubic_forces_at_classical_thermal_displacements_percent_of_harmonic": 15, "four_phonon_percent_of_heat_carrying_phonons_scattering": 9, "tunnelling_percent_of_conductivity": 5}, "structure": {"cell": {"a": 6.269, "c": 29.46}, "sites": [["Lu", "12c", 0, 0, 0.1641], ["C", "18e", 0.2965, 0, 0.25], ["N", "36f", 0.0042, 0.4099, 0.9559]], "relaxed_in": "r²SCAN", "starting_structure": "a measured one from the Crystallography Open Database"}, "ground_state": {"method": "r²SCAN", "program": "dft", "energy_above_hull_meV_per_atom": 0, "magnetic_order": "none"}, "notes_on_the_results": {"notes": ["The isotopes' scattering is by Tamura's formula, with each atom's density of modes from our own sum over 15,151 wavevectors, in place of phono3py's widths.", "The four-phonon rates are our own sum of the golden rule. Beside the quartic constants, their amplitude has the cubic ones in second order, which cancel much of the quartic term where stiff bonds swing.", "Resonances, which the three-phonon rates already count, are subtracted from the four-phonon ones, and a rate that then falls below zero is set to zero.", "The values along a and b aren't settled, since in the relaxation-time approximation they change by 11% between a coarser mesh of phonons and this one.", "The conductivity along c may not be converged, since the mesh of phonons has no more wavevectors along c than the coarser one that checks it.", "The conductivity would be 9% higher without four-phonon scattering, and unchanged in the relaxation-time approximation.", "Our own correction for the longest sound waves, which phono3py's mesh samples poorly, gives 11% of the conductivity.", "The grains' walls are taken to scatter every phonon. The conductivity in grains includes 0.30 W/(m K) of tunnelling, which was calculated again with the walls' scattering added to the modes' widths. The values by axis within one grain include tunnelling.", "Tunnelling isn't calculated again for the mean values without four-phonon scattering and with one isotope of each element, but is held at 0.30 W/(m K).", "By the fitted force constants, the lowest optical mode at Γ is 53 cm⁻¹, moving the atoms mostly perpendicular to c, with 82% of its kinetic energy on Lu and 18% on N; and the lowest mode of the waves that double the cell, at q = (0, 0, 3/2), is 36 cm⁻¹, moving the atoms mostly perpendicular to c, with 78% of its kinetic energy on Lu and 18% on N. Under 40 cm⁻¹ the fit can be off by tens of cm⁻¹, and can hide a weak instability. A mode can be low because its atoms are heavy, so these shares needn't show which atom is held most loosely.", "A separate calculation of its harmonic spectrum, by frozen waves, found no imaginary mode at its own wavevectors."]}, "run_times": {"this_property": ["Drawing of randomly displaced supercells: 2 s on 4 vCPUs (AMD EPYC).", "r²SCAN single point, 64 runs: from 9 s (66 atoms, 4 k-points) to 31 s (110 atoms, 6 k-points) on 16 vCPUs, summing to 17 min.", "r²SCAN single point, 4 runs (88 atoms, 2 k-points): 14 to 26 s each on 4 vCPUs, summing to 80 s.", "r²SCAN DFPT permittivity and Born charges with their ground state (22 atoms, 32 k-points, further k-points of its own for the field's response): 45 s on 4 vCPUs (Intel Xeon 6975P-C).", "phono3py and our own script, phonon Boltzmann transport with three-phonon scattering and randomly sampled four-phonon processes, after a fit of force constants to given forces (22 atoms, 441 three-phonon q-points): 28 min on 16 vCPUs (AMD EPYC).", "Together these used 12 vCPU-hours."]}}